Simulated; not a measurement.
{"formula": "BaSm2CuO5", "space_group": "Pnma", "property": "relaxed structure and ground state", "method": {"name": "LDA", "program": "our DFT code", "in_general": "The crystal is relaxed with density functional theory in our DFT code, a plane-wave PAW code, using LDA, the local density approximation, with spin. DFT starts from a learned potential's guess (PET-MAD or PET-OMat) where that lies near the starting structure, and from the starting structure too where the guess goes far. A few collinear magnetic orders are tried wherever a moment survives, and the relaxation keeps the starting symmetry unless such an order lowers it. All this is at 0 K, for perfectly ordered crystals, without zero-point energy, spin–orbit coupling, a Hubbard U or long-range dispersion forces.", "caveats": ["Sm's empty 4f level may really lie below the conduction band, and narrow the gap.", "Holding 4f in the core can leave false steps in formation energy against La and Lu, which keep it in the valence. We haven't measured them in LDA. A frozen 4f shell overstates the lanthanides' contraction. In our r²SCAN tests against measured cells, insulators' volumes were typically 2% too large with Pr or Nd and 1 to 2% too small with Dy to Tm, against 0.5% too large with Y, La or Lu.", "Its PAW files were made for PBE, and in tests two programs' LDA formation energies typically differed by 0.01 eV per atom, and by 0.02 in oxides.", "Our PAW files hold the 4f electrons of Sm in the core, as those of a trivalent ion, so its 4f moments and levels are left out unless a method treats that shell by name."]}, "notes": ["Sm is calculated as trivalent, with its 4f electrons held in the core, so their moment and levels are left out. Its PAW file is pslibrary's, regenerated by Quantum ESPRESSO 7.5's atomic code with an added f projector that was set by agreement with VASP.", "Holding 4f in the core can leave false steps in formation energy against La and Lu, which keep it in the valence. We haven't measured them in LDA. A frozen 4f shell overstates the lanthanides' contraction. In our r²SCAN tests against measured cells, insulators' volumes were typically 2% too large with Pr or Nd and 1 to 2% too small with Dy to Tm, against 0.5% too large with Y, La or Lu. Sm's empty 4f level may really lie below the conduction band, and narrow the gap."], "values": {"volume_Å3_per_atom": 13.68, "density_g_per_cm3": 7.84, "formation_energy_eV_per_atom": -2.949, "band_gap_eV": 0.6, "least_direct_gap_eV": 0.62, "magnetic_order_without_4f_moments": "antiferromagnetic", "net_spin_moment_without_4f_moments_μB_per_formula_unit": 0.0, "largest_atomic_spin_moment_without_4f_moments_μB": 0.5}, "structure": {"cell": {"a": 12.163, "b": 5.66, "c": 7.156}, "sites": [["Ba", "4c", 0.0934, 0.25, 0.0687], ["Sm", "4c", 0.2108, 0.25, 0.6133], ["Sm", "4c", 0.4249, 0.25, 0.8961], ["Cu", "4c", 0.3396, 0.25, 0.285], ["O", "4c", 0.4016, 0.25, 0.5734], ["O", "8d", 0.0659, 0.5114, 0.6708], ["O", "8d", 0.2269, 0.0082, 0.3491]], "relaxed_in": "LDA", "starting_structure": "a measured one from the Crystallography Open Database", "before_relaxation": {"space_group": "Pnma", "cell": {"a": 12.405, "b": 5.744, "c": 7.283}, "sites": [["Ba", "4c", 0.0942, 0.25, 0.0679], ["Sm", "4c", 0.211, 0.25, 0.6146], ["Sm", "4c", 0.4261, 0.25, 0.8946], ["Cu", "4c", 0.3408, 0.25, 0.2868], ["O", "4c", 0.405, 0.25, 0.576], ["O", "8d", 0.063, 0.511, 0.668], ["O", "8d", 0.226, 0.006, 0.351]]}}, "measured": ["Measured at an unlisted temperature: a = 12.405 Å, b = 5.744 Å and c = 7.283 Å (Schiffler and Müller-Buschbaum, Zeitschrift für anorganische und allgemeine Chemie, 1986; COD 2002374). The relaxed volume is 5.1% smaller. In the measured cell, the relaxed fractional coordinates put every atom within 0.05 Å of its measured place."], "notes_on_the_results": {"notes": ["Relaxed BaSm₂CuO₅: space group Pnma, 36 atoms in the primitive cell, 13.68 Å³ per atom, 7.84 g/cm³", "Neighbours: Ba has 11 O at 2.54 to 3.23 Å. Sm1 has 7 O (5 at 2.34 and 2 at 2.36 Å). Sm2 has 7 O at 2.32 to 2.39 Å and 1 Cu at 2.97 Å. Cu has 5 O (2 at 1.95, 2 at 1.99 and 1 at 2.20 Å) and 2 Sm at 2.82 and 2.97 Å [CuO₅ square pyramid]. O1 has 1 Cu at 2.20 Å, 2 Sm at 2.33 and 2.34 Å and 3 Ba (1 at 2.54 and 2 at 2.83 Å). O2 and O3 have 1 Cu at 1.95 to 1.99 Å, 3 Sm at 2.32 to 2.39 Å and 2 Ba at 2.92 to 3.23 Å. The shortest Ba–Cu distance is 3.26 Å, Sm–Sm 3.30 Å, Ba–Sm 3.56 Å and Ba–Ba 3.76 Å.", "Formation energy: −2.949 eV per atom, from bcc Ba (space group Im-3m), rhombohedral Sm (space group R-3m), fcc Cu (space group Fm-3m) and O₂ molecules.", "Magnetism: antiferromagnetic, with no net moment. Spins are opposed in half of the Cu–Cu pairs at 5.06 Å and in all at 5.66 Å. The spins form alternating (011) layers, 4.4 Å apart. The moments within atomic spheres, whose radii are about 0.4 of each atom's shortest bond and so grow with it, are Cu ±0.50, O2 ±0.09, O3 ±0.09 μB. Sm's 4f moment is left out, since its 4f electrons are held in the core.", "This is the lowest state found from 14 collinear starts. On the structure relaxed from parallel spins, rougher runs with fewer k-points give the states these energies in meV per Cu, by the share of Cu–Cu pairs that are opposed: this order (half at 5.06 Å, half at 5.72 Å, none at 6.10 Å and all at 7.16 Å), −30; half at 5.06 Å, half at 5.72 Å, none at 6.10 Å and none at 7.16 Å, −30; none at 5.06 Å, all at 5.72 Å, all at 6.10 Å and none at 7.16 Å, −30; all at 5.06 Å, none at 5.72 Å, all at 6.10 Å and none at 7.16 Å, −27; parallel, 0. With the full k-points, and relaxed only where that promised a gain, this state lies 30 meV per Cu below parallel spins. Relaxing this order promised next to no gain, so its structure is the one to which the parallel start relaxed. The list leaves out further states, from −18.4 up. In the list, the state at 0 is a metal.", "Band gap (LDA): 0.60 eV, indirect. The least direct gap is 0.62 eV. That is in the zone of the magnetic cell, which is twice as large as the crystal's primitive cell and folds its bands."]}, "run_times": {"this_calculation": ["The learned potential PET-OMat, first guess at the structure, which DFT may not use (36 atoms): 9 s on 4 vCPUs (Intel Xeon).", "Our DFT code, LDA single point, 2 runs (36 atoms): 18 s (40 k-points, light settings) and 80 s (24 k-points, spin-polarised) on 4 vCPUs (AMD EPYC).", "Our DFT code, LDA single point, 17 runs (spin-polarised): from 17 s (36 atoms, 40 k-points, light settings) to 2.1 min (72 atoms, 48 k-points) on 16 vCPUs, summing to 16 min.", "Our DFT code, LDA relaxation (36 atoms, 105 k-points, spin-polarised, 8 steps): 6.7 min on 16 vCPUs (Intel Xeon).", "Our DFT code, LDA single point with band energies, 3 runs (72 atoms, 48 k-points, spin-polarised): from 4.1 min (bands at 10 k-points) to 6.5 min (bands at 47 k-points) on 16 vCPUs, summing to 16 min.", "Together these used 10 vCPU-hours."]}}